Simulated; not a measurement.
{"formula": "RuRh5Pd2", "space_group": "I4/mmm", "property": "Mössbauer parameters", "of": {"nucleus": "99Ru"}, "method": {"name": "r²SCAN", "program": "dft", "known_error": "In our tests its isomer shifts missed 11 measured ones by 0.06 mm/s on average, of a range of 1.9."}, "notes": ["The parameters are for atoms at rest. Velocities are for the γ ray of 89.4 keV. The coupling is eQVzz, for the excited level's tabulated quadrupole moment Q of +231 mb (Stone, IAEA, INDC(NDS)-0833, 2021).", "The isomer shift is against Ru metal, from the density at the nucleus by a straight line that is fitted to the measured shifts of 11 sites. Four of those are complex ions, which we calculated in salts of our own choice. We haven't compared this nucleus's calculated couplings with measured ones."], "values": {"sites": {"Ru": {"isomer_shift_mm_per_s": -0.04, "quadrupole_coupling_mm_per_s": -0.06, "Vzz_1e21_V_per_m2": -0.72, "asymmetry": 0, "Vzz_axis": "along c"}}}, "structure": {"cell": {"a": 3.818, "c": 15.358}, "sites": [["Ru", "2a", 0, 0, 0], ["Rh", "2b", 0, 0, 0.5], ["Rh", "8g", 0, 0.5, 0.1195], ["Pd", "4e", 0, 0, 0.2513]], "relaxed_in": "r²SCAN", "starting_structure": "a calculated one from the Alexandria database"}, "ground_state": {"method": "r²SCAN", "program": "dft", "energy_above_hull_meV_per_atom": 45, "magnetic_order": "none"}, "notes_on_the_results": {"notes": ["By Löwdin's projections, Ru's d orbitals hold 7.13 electrons, and dxy + dx²−y² − (dxz + dyz)/2 − dz² is +0.01, with z along the axis of Vzz. These counts move charge from anions to cations, so they compare only between sites with like neighbours, and to about 0.03 electron. A positive imbalance makes Vzz more positive, but uneven p orbitals, which aren't counted, often outweigh it."]}, "run_times": {"this_property": ["r²SCAN single point with electric field gradients (8 atoms, 3,888 k-points): 20 s on 16 vCPUs (AMD EPYC).", "r²SCAN single point with electric field gradients (8 atoms, 1,728 k-points): 42 s on 4 vCPUs (AMD EPYC).", "r²SCAN single point (8 atoms, 800 k-points): 29 s on 4 vCPUs (AMD EPYC).", "Together these used 10 vCPU-minutes."]}}